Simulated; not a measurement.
{"formula": "BaCuF6", "space_group": "R-3m", "property": "vacancy", "of": {"defect": "Ba vacancy", "charge": 0}, "method": {"name": "r²SCAN supercell, relaxed in a fixed cell", "program": "dft", "known_error": "In 25 pure metals the vacancy's energy was 0.3 eV from the measured one on average and up to 1.1 eV off; no alloy or metallic compound was checked, and of magnetic compounds only two oxides, whose O vacancies were 0.3 and 0.9 eV too high."}, "notes": ["It is in a ferromagnetic supercell of 64 atoms that repeats every 9.7 Å.", "In the compound the chemical potential of Ba is at most its element's, and wherever it is lower, the vacancy costs less by as much.", "The remaining notes are on the crystal's structure and ground state.", "Without a U, r²SCAN can turn an insulating oxide or halide with moments into a metal.", "r²SCAN can give a metal moments that are too large, or that the real one lacks, and can choose the wrong order."], "caution": "Some of these results are doubtful; see the notes after them.", "values": {"formation_energy_with_its_atom_put_in_its_element_eV": 14.31, "the_same_with_no_atom_moved_eV": 14.96, "element_as": "bcc Ba (space group Im-3m)", "change_of_net_moment_muB": -2.0}, "structure": {"cell": {"a": 7.373, "c": 6.968}, "sites": [["Ba", "3a", 0, 0, 0], ["Cu", "3b", 0, 0, 0.5], ["F", "18h", 0.114, 0.886, 0.6572]], "relaxed_in": "r²SCAN", "starting_structure": "a calculated one, made by putting other elements into a structure from the Materials Project or the Crystallography Open Database and relaxing it with the learned potential PET-OMat"}, "ground_state": {"method": "r²SCAN", "program": "dft", "energy_above_hull_meV_per_atom": 11, "magnetic_order": "ferromagnetic", "kind_of_order_is_decided_in_this_method": false}, "notes_on_the_results": {"notes": ["Another defect let the crystal relax to a form that is 7 meV per atom lower, so the crystal may be unstable, though in a metal so small a gain may come from the sampling of k-points.", "Relaxing moves the nearest atoms: 12 F by 0.06 Å outwards.", "A learned potential (PET-OMat) finds the crystal itself ready to distort, which may be its own error, so DFT started from the undistorted crystal. Other minima weren't looked for, and one may be lower.", "The remaining notes are on the crystal's structure and ground state.", "The magnetic order is undecided, since the lowest states are too close to rank with confidence.", "The Cu ions lie on a symmetry axis and, by a rough count from the net moment, may have their d level partly filled. Uniform strains that split it led to no clearly lower state, but no run started from a Jahn–Teller distortion that alternates from ion to ion. So r²SCAN could have missed a gap that needs such a distortion, or an order of the orbitals or charges."]}, "run_times": {"this_property": ["The learned potential PET-OMat, relaxations of a supercell with a vacancy (63 atoms, 1 defect position): 78 s on 16 vCPUs (AMD EPYC).", "r²SCAN relaxation in a fixed cell, 3 runs (3×3×3 k-mesh, spin-polarised): from 45 s to 54 s (both of those: 63 atoms, 7 steps) on 16 vCPUs (AMD EPYC), summing to 2.4 min.", "r²SCAN single point, 3 runs (spin-polarised): from 10 s (8 atoms, 1,280 k-points) to 82 s (63 atoms, 160 k-points) on 16 vCPUs (AMD EPYC), summing to 2.0 min.", "r²SCAN single point (8 atoms, 6×6×6 k-mesh, spin-polarised): 8 s on 4 vCPUs (AMD EPYC).", "Together these used 92 vCPU-minutes.", "Its runs, timed or not, include those on the perfect crystal, but not any shared ones behind its element's energy."]}}